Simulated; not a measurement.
{"formula": "Na3UO4", "space_group": "P2/c", "property": "altermagnetism and spin splitting", "method": {"name": "r²SCAN+U (U = 1 eV on uranium)", "program": "dft", "known_error": "Its classing of a given order agreed with a second analysis for all 137 antiferromagnets in our tests, so it is as sure as the calculated order and structure."}, "notes": ["These values belong to the calculated collinear order, which may well not be the real one, and another order would have others.", "The values leave out spin–orbit coupling.", "The remaining notes are on the crystal's structure and ground state.", "The moments on uranium are the spins alone, without the orbital moment, which opposes the spin and is usually as large or larger. The real moments on uranium, and their order, may be quite different, or they may vanish.", "In our tests on UO₂, CeO₂ and CeF₃, the gap in r²SCAN+U was about 1 to 3 eV too narrow (against the measured gaps in Chen and Kaltsoyannis, J. Phys. Chem. C 126, 11426, 2022; Lukens et al., Chemical Science, 2023; and Itoh et al., Journal of Luminescence, 2009).", "With spin–orbit coupling a gap in r²SCAN+U is usually too narrow, so it needn't be nearer the real one than the gap without.", "r²SCAN+U can choose the wrong magnetic order, or give one to a crystal that really has none."], "caution": "The crystal's structure or ground state is in some doubt; see the notes after the results.", "structure": {"cell": {"a": 5.836, "b": 6.75, "c": 5.906, "beta": 110.49}, "sites": [["Na", "2e", 0, 0.0957, 0.25], ["Na", "2e", 0, 0.6327, 0.25], ["Na", "2f", 0.5, 0.8771, 0.25], ["U", "2f", 0.5, 0.3605, 0.25], ["O", "4g", 0.2689, 0.15, 0.0332], ["O", "4g", 0.2924, 0.4026, 0.5049]], "relaxed_in": "r²SCAN+U (U = 1 eV on uranium)", "starting_structure": "a calculated one from the Alexandria database"}, "values": {"is_altermagnet": false, "largest_spin_moment_within_a_sphere_μB": 0.87}, "ground_state": {"method": "r²SCAN+U", "program": "dft", "energy_above_hull_meV_per_atom": 6, "magnetic_order": "antiferromagnetic"}, "notes_on_the_results": {"notes": ["In the calculated order, spins are opposed in all of the U–U pairs at 3.50 Å. The real crystal's pattern can be another.", "It isn't an altermagnet, since an inversion takes one spin's atoms to the other's, which makes the two spins' bands the same at every k-point. None of the orders that were searched is one.", "The remaining notes are on the crystal's structure and ground state.", "The crystal lies 6 meV per atom above another structure of this formula, one built by analogy with a form of Na₃NpO₄, in space group Fmmm."]}}